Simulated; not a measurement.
{"formula": "LuCuAs2", "space_group": "P4/nmm", "property": "electric field gradients and quadrupole couplings", "method": {"name": "r²SCAN", "program": "dft", "known_error": "In our tests on 74 crystals, 83 quadrupole couplings of various elements lay typically 10% from the measured ones, and within 25% four times in five, though small ones can be far off."}, "notes": ["The gradients are for atoms at rest. Vzz is the tensor's principal value of largest size. A coupling is the size of eQVzz/h, for the isotope's tabulated quadrupole moment Q (Stone, IAEA, INDC(NDS)-0833, 2021). A site's number counts its element's sites in the structure's order.", "Spin–orbit coupling is left out, which can move the gradients at and beside Lu. In our tests it moved some heavy elements' by next to nothing, and Bi's in Bi₂Se₃ by over half."], "caution": "Some of these results are doubtful; see the notes after them.", "values": {"sites": {"Lu": {"Vzz_1e21_V_per_m2": 3.12, "asymmetry": 0.0, "isotope": "175Lu", "quadrupole_coupling_size_MHz": 264, "highest_NQR_line_MHz": 56.5}, "Cu": {"Vzz_1e21_V_per_m2": 1.05, "asymmetry": 0.0, "Vzz_axis": "along c", "isotope": "63Cu", "quadrupole_coupling_size_MHz": 5.58, "highest_NQR_line_MHz": 2.79}, "As1": {"Vzz_1e21_V_per_m2": -28.1, "asymmetry": 0.0, "isotope": "75As", "quadrupole_coupling_size_MHz": 211, "highest_NQR_line_MHz": 106}, "As2": {"Vzz_1e21_V_per_m2": 2.66, "asymmetry": 0.0, "isotope": "75As", "quadrupole_coupling_size_MHz": 20.0, "highest_NQR_line_MHz": 10.0}}}, "structure": {"origin_choice": 2, "cell": {"a": 3.835, "c": 9.731}, "sites": [["Lu", "2c", 0.25, 0.25, 0.2667], ["Cu", "2a", 0.75, 0.25, 0], ["As", "2b", 0.75, 0.25, 0.5], ["As", "2c", 0.25, 0.25, 0.8367]], "relaxed_in": "r²SCAN", "starting_structure": "a calculated one from the Materials Project"}, "ground_state": {"method": "r²SCAN", "program": "dft", "energy_above_hull_meV_per_atom": 6, "magnetic_order": "none"}, "notes_on_the_results": {"notes": ["By Löwdin's projections, Cu's d orbitals hold 9.75 electrons, and dxy + dx²−y² − (dxz + dyz)/2 − dz² is +0.03, with z along the axis of Vzz. These counts move charge from anions to cations, so they compare only between sites with like neighbours, and to about 0.03 electron. A positive imbalance makes Vzz more positive, but uneven p orbitals, which aren't counted, often outweigh it.", "At Lu, As1 and As2, a coarser mesh of k-points may change the gradient by up to a quarter, or by 0.04 × 10²¹ V/m² where it is small."]}, "run_times": {"this_property": ["r²SCAN single point with electric field gradients (8 atoms, 2,700 k-points): 25 s on 16 vCPUs (AMD EPYC).", "r²SCAN single point with electric field gradients (8 atoms, 1,296 k-points): 38 s on 4 vCPUs (AMD EPYC).", "r²SCAN single point (8 atoms, 600 k-points): 33 s on 4 vCPUs (AMD EPYC).", "Together these used 11 vCPU-minutes."]}}